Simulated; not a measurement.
{"formula": "BaHgSn", "space_group": "P6_3/mmc", "property": "Seebeck coefficient against doping and temperature", "of": {"carriers": "electrons"}, "method": {"name": "Boltzmann equation at a constant relaxation time, on HSE06's bands with spin–orbit coupling, as our own script fitted them to its levels and r²SCAN's", "program": "The DFT code and BoltzTraP2 26.3.1", "known_error": "In our tests on five undoped semimetals at 300 K, it had the wrong sign in two, and missed the measured coefficients by 8 to 79 μV/K, while it gave another, Fe₂VAl, a false gap of about 1 eV. In later tests with the DFT code on ScAs and WSi₂, whose bands overlap by over 1 eV, it had the right signs, and missed their small coefficients by up to 7 μV/K. Our only test on a doped crystal whose bands overlap by over 0.1 eV in r²SCAN was Cu₃SbSe₄, which is really a semiconductor, and there it missed measured coefficients by up to 370 μV/K."}, "notes": ["BoltzTraP2 interpolated the bands from 300 k-points that symmetry leaves distinct, and misses further points near the edges by about 4 meV.", "Each mass is that of one parabolic band with as many electrons and the same conductivity or Seebeck coefficient. Those are of the electrons alone, and count the undoped crystal's own among them.", "The values without an axis are for grains of all orientations side by side.", "While one sign of carrier conducts, the coefficient depends on how the relaxation time changes with energy, and not on its length. The second set of values has scattering in proportion to the density of states, which in doped crystals missed measurements by more, nearly always falling short, and sometimes had the wrong sign. Among undoped semimetals it had the measured sign in CoSi, NbP, NbAs, TaAs and ScAs, but on r²SCAN's bands not in Fe₂VAl.", "Doping only moves the Fermi level in the static crystal's bands, which is crude at 10²¹ per cm³. Phonon drag and polarons are left out, and whether the crystal can be so doped or so heated isn't calculated."], "caution": "Some of these results are doubtful; see the notes after them.", "structure": {"cell": {"a": 4.944, "c": 9.69}, "sites": [["Ba", "2a", 0, 0, 0], ["Hg", "2c", "1/3", "2/3", 0.25], ["Sn", "2d", "1/3", "2/3", 0.75]], "relaxed_in": "r²SCAN", "starting_structure": "a measured one from the Crystallography Open Database"}, "values": {"net_doping_per_cm3": [1e+18, 1e+19, 1e+20, 1e+21], "seebeck_coefficient_microvolt_per_K": {"300 K": [7, 4, -37, -42], "600 K": [-15, -18, -51, -77], "900 K": [-33, -36, -61, -104]}, "seebeck_coefficient_with_scattering_by_density_of_states_microvolt_per_K": {"300 K": [48, 50, 37, 4], "600 K": [44, 46, 53, 13], "900 K": [34, 35, 45, 31]}, "seebeck_coefficient_by_axis_microvolt_per_K": {"a": {"300 K": [7, 4, -36, -41], "600 K": [-15, -18, -49, -76], "900 K": [-32, -35, -59, -101]}, "c": {"300 K": [5, -2, -62, -50], "600 K": [-18, -24, -83, -90], "900 K": [-47, -52, -92, -133]}}, "conductivity_over_relaxation_time_1e18_per_ohm_m_s": {"300 K": [17, 17, 18, 67], "600 K": [20, 20, 22, 63], "900 K": [24, 24, 25, 60]}, "conductivity_over_relaxation_time_by_axis_1e18_per_ohm_m_s": {"a": {"300 K": [24, 24, 26, 89], "600 K": [28, 28, 31, 86], "900 K": [33, 33, 35, 81]}, "c": {"300 K": [2.6, 2.6, 3.2, 21], "600 K": [3.8, 3.8, 4.3, 19], "900 K": [5.1, 5.1, 5.6, 17]}}, "undoped_seebeck_coefficient_microvolt_per_K": {"300 K": 7, "600 K": -15, "900 K": -33}, "undoped_seebeck_coefficient_with_scattering_by_density_of_states_microvolt_per_K": {"300 K": 48, "600 K": 44, "900 K": 33}, "undoped_seebeck_coefficient_by_axis_microvolt_per_K": {"a": {"300 K": 7, "600 K": -15, "900 K": -32}, "c": {"300 K": 6, "600 K": -17, "900 K": -47}}, "undoped_conductivity_over_relaxation_time_1e18_per_ohm_m_s": {"300 K": 17, "600 K": 20, "900 K": 24}, "undoped_conductivity_over_relaxation_time_by_axis_1e18_per_ohm_m_s": {"a": {"300 K": 24, "600 K": 28, "900 K": 33}, "c": {"300 K": 2.6, "600 K": 3.8, "900 K": 5.1}}, "undoped_carriers_of_each_sign_per_cm3": {"300 K": 3.6e+19, "600 K": 6.2e+19, "900 K": 1e+20}, "fermi_level_above_the_conduction_band_bottom_eV": {"300 K": [0.22, 0.23, 0.28, 0.47], "600 K": [0.2, 0.21, 0.26, 0.45], "900 K": [0.17, 0.18, 0.22, 0.42]}, "conductivity_mass_in_electron_masses": {"300 K": [0.13, 0.14, 0.2, 0.42], "600 K": [0.2, 0.2, 0.24, 0.45], "900 K": [0.28, 0.28, 0.31, 0.49]}, "seebeck_mass_in_electron_masses": {"300 K": [0.35, 0.38, 0.62, 1.4], "600 K": [0.53, 0.55, 0.71, 1.4], "900 K": [0.78, 0.79, 0.89, 1.4]}, "highest_power_factor_over_relaxation_time_1e10_W_per_m_K2_s": {"300 K": 12, "600 K": 38, "900 K": 64}, "doping_at_that_power_factor_per_cm3": {"300 K": 1e+21, "600 K": 1e+21, "900 K": 1e+21}, "seebeck_coefficient_at_that_power_factor_microvolt_per_K": {"300 K": -42, "600 K": -77, "900 K": -104}, "overlap_of_these_bands_eV": 0.28}, "ground_state": {"method": "r²SCAN", "program": "dft", "energy_above_hull_meV_per_atom": 0, "magnetic_order": "none"}, "notes_on_the_results": {"notes": ["The bands are r²SCAN's, corrected by a fit to HSE06's own levels at 62 k-points. Near the edges the fit misses a point that is left out of it by about 22 meV, on average.", "The bands have an overlap of 0.28 eV, against an overlap of 0.21 eV in r²SCAN with spin–orbit coupling. A narrow gap or an overlap can change much with the method, and these results with it.", "Within 0.3 eV of their bottom, the conduction bands have minima at a point near k = (0, 0, 0.29) (2 valleys) and at M (3 valleys, 0.22 eV higher). Here k is in the reciprocal axes of the conventional cell. Near the valence band's top the fit misses one of HSE06's own levels by 105 meV. Valleys with a barrier of under 15 meV between them count as one.", "If the real crystal has a gap, even HSE06 may leave it too narrow or closed, since the structure was relaxed without one, which can move the bonds that set it.", "The undoped crystal's own electrons and holes change the coefficient by 10 μV/K or more up to 10²⁰ per cm³ at 300 K, up to 10²⁰ at 600 K and up to 10²¹ at 900 K, and the second set's often at heavier doping and lower temperature too. Those values, of which some even have their sign reversed, hang on the overlap, and on giving electrons and holes the same relaxation time.", "The undoped values hang on the overlap, and the coefficient above all on the assumption that electrons and holes have the same relaxation time. At 600 and 900 K the two sets disagree even in its sign, so the bands alone don't settle it.", "The highest power factor is sought among the dopings of 10¹⁷ to 10²¹ per cm³ that give the coefficient the carriers' own sign, and leave the Fermi level within 0.5 eV of the overlap. At 300, 600 and 900 K it is still rising at one of those limits. At 300 and 600 K its coefficient is under 100 μV/K in size, so the carriers' own conduction of heat would leave a poor thermoelectric."]}, "run_times": {"this_property": ["r²SCAN+SOC single point with band energies, 5 runs (6 atoms, 405 k-points): from 10 s (bands at 8 k-points) to 32 s (bands at 134 k-points) on 16 vCPUs (AMD EPYC), summing to 1.8 min.", "Gaussian-process model of a hybrid's correction to the bands, 5 runs: 1 to 2 s each on 4 vCPUs (AMD EPYC), summing to 8 s.", "HSE06+SOC single point with band energies, 4 runs (6 atoms, 32 k-points, light settings): from 98 s (bands at 18 k-points) to 2.2 min (bands at 12 k-points) on 16 vCPUs (AMD EPYC), summing to 7.4 min.", "BoltzTraP2, band interpolation and Boltzmann transport (6 atoms, 9 bands, 300 irreducible k-points): 13 s on 4 vCPUs (AMD EPYC).", "BoltzTraP2, band interpolation and search for valleys (6 atoms, 9 bands, 300 irreducible k-points): 10 s on 4 vCPUs (AMD EPYC).", "Together these used 2.5 vCPU-hours."]}}